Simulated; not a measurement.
{"formula": "CaNi2(O2)(PO4)2", "space_group": "Fddd", "property": "relaxed structure and formation energy", "method": {"name": "r²SCAN+U (U = 2.4 eV on Ni)", "program": "dft", "known_error": "On oxides and halides with a U in our tests, it missed measured formation enthalpies by 0.03 eV per atom and volumes by 1% on average. Its competing phases and elements may have used any of our builds. Put on one zero, their energies agreed within 0.13 meV per atom in nine of ten, but about one magnetic run in fifty ended in another state."}, "notes": ["A learned potential took the relaxation's first steps, and DFT finished it. No distortion of lower symmetry was looked for, except any that an order of spins or orbitals brings, so the crystal may be unstable against one.", "The hull is built from a list of measured and predicted phases of these elements, in the same method. Most of those were relaxed by a learned potential and then loosely by DFT, which in a few left the potential's cell as it was.", "The energies of the metals with a U, and of O₂, F₂ and Cl₂, each have a shift that is fitted to measured formation enthalpies.", "The states at the Fermi level are averaged over about 0.1 eV.", "A label such as O1 counts that element's sites, in the structure's order.", "The formation energy is relative to fcc Ca, Ni's fitted energy, black P (measured enthalpies usually start from red P or else from white P, which lies higher) and O₂'s fitted energy.", "Our list of phases has no other structure of this formula, so none was compared.", "r²SCAN+U can choose the wrong magnetic order, or give one to a crystal that really has none."], "caution": "Some of these results are doubtful; see the notes after them.", "values": {"formation_energy_eV_per_atom": -2.045, "energy_above_hull_meV_per_atom": 42, "band_gap_eV": 0.0, "states_at_fermi_level_per_eV_per_atom": 0.25, "unenhanced_sommerfeld_coefficient_mJ_per_K2_per_mol_of_atoms": 0.59, "density_g_per_cm3": 3.85, "volume_Å3_per_atom": 10.9, "magnetic_order": "ferrimagnetic", "kind_of_order_is_decided_in_this_method": true, "net_moment_μB_per_formula_unit": 2.0, "dimensions_of_bonding": 3, "is_polar": false, "nearest_neighbours_Å": {"O–O": 1.26, "P–O": 1.54, "Ni–O": 1.97, "Ca–O": 2.47}, "neighbours": {"Ca": "8 O (4 at 2.47 and 4 at 2.48 Å) [distorted CaO₈ cube]", "Ni": "6 O (2 at 1.97, 2 at 2.01 and 2 at 2.18 Å) [NiO₆ octahedron, uneven bonds, angles 82 to 98°]", "P": "4 O at 1.54 Å", "O1": "1 O at 1.26 Å and 2 Ni at 2.18 Å", "O2": "1 P at 1.54 Å, 1 Ni at 2.01 Å (P–O–Ni 135°) and 1 Ca at 2.48 Å", "O3": "1 P at 1.54 Å, 1 Ni at 1.97 Å (P–O–Ni 123°) and 1 Ca at 2.47 Å"}, "shortest_distances_of_other_pairs_Å": {"Ca–Ni": 3.58, "Ni–Ni": 3.59}, "lowest_mixture_of_other_formulas": [{"formula": "Ni3(PO4)2", "space_group": "P2_1/c", "share_of_atoms": 0.578, "formation_energy_eV_per_atom": -1.996, "structure_is_from": "the Materials Project"}, {"formula": "Ca5(O2)(PO4)3", "space_group": "P6_3/m", "share_of_atoms": 0.244, "formation_energy_eV_per_atom": -3.043, "structure_is_by_analogy": true}, {"formula": "O2", "share_of_atoms": 0.117}, {"formula": "Ca2P2O7", "space_group": "P4_1", "share_of_atoms": 0.061, "formation_energy_eV_per_atom": -3.098}], "energy_above_that_mixture_meV_per_atom": 42}, "structure": {"origin_choice": 2, "cell": {"a": 6.985, "b": 12.548, "c": 14.923}, "sites": [["Ca", "8a", 0.125, 0.125, 0.125], ["Ni", "16d", 0.5, 0.5, 0.5], ["P", "16g", 0.125, 0.125, 0.3314], ["O", "16g", 0.125, 0.125, 0.5828], ["O", "32h", 0.0491, 0.3622, 0.5191], ["O", "32h", 0.1, 0.0256, 0.8596]], "relaxed_in": "r²SCAN+U (U = 2.4 eV on Ni)", "before_relaxation": {"source": "a calculated one from the Alexandria database", "space_group": "Fddd", "origin_choice": 2, "cell": {"a": 7.065, "b": 12.817, "c": 15.065}, "sites": [["Ca", "8a", 0.125, 0.125, 0.125], ["Ni", "16d", 0.5, 0.5, 0.5], ["P", "16g", 0.125, 0.125, 0.3312], ["O", "16g", 0.125, 0.125, 0.5819], ["O", "32h", 0.0472, 0.3607, 0.5183], ["O", "32h", 0.0979, 0.027, 0.8601]]}}, "notes_on_the_results": {"notes": ["Through its 8 O, Ca shares edges with 4 Ni and 2 P, and corners with 4 P. Through its 6 O, Ni shares edges with 2 Ca, and corners with 2 Ni (Ni–O–Ni 111°) and 4 P. Through its 4 O, P shares an edge with 1 Ca, and corners with 2 Ca and 4 Ni.", "The crystal holds O₂ or O₃ units that are hardly reduced. They gain from oxygen's fitted energy without having reacted, so it looks more stable than it is.", "The relaxed crystal is itself among the listed phases, one from Alexandria.", "Occupations of the d shells' natural orbitals, out of 1 for each spin, with U = 2.4 eV on Ni: Ni, majority 1.00 × 2, 0.99, 0.96, 0.95 and minority 1.00 × 3, 0.18, 0.11.", "The electrons with a U may settle in several states, and this is the lowest that a search found in this cell.", "Its Fermi level lies about 1.1 eV below a gap of about 1.4 eV, with 4 holes between them for every 30 atoms. The crystal's O₂ or O₃ groups have unpaired electrons, which r²SCAN+U spreads into a band. The superoxides of K, Rb and Cs are really insulators (Kováčik et al., 2012, arXiv:1206.1423), and this crystal may well be one too."]}, "run_times": {"relaxation_and_ground_state": ["The learned potential PET-OMat, first guess at the structure, which DFT may not use (30 atoms): 13 s on 4 vCPUs (AMD EPYC).", "r²SCAN+U single point, 4 runs (30 atoms, spin-polarised): from 16 s (18 k-points, light settings) to 41 s (32 k-points) on 4 vCPUs (AMD EPYC), summing to 1.9 min.", "r²SCAN+U single point, 19 runs: from 9 s (30 atoms, 96 k-points, light settings) to 2.1 min (60 atoms, 96 k-points, spin-polarised, light settings) on 16 vCPUs (AMD EPYC), summing to 14 min.", "r²SCAN+U search for the lowest filling of the orbitals, 2 runs (30 atoms, spin-polarised, light settings): 36 s (12 k-points) and 75 s (2×2×2 k-mesh) on 4 vCPUs (AMD EPYC).", "r²SCAN+U search for the lowest filling of the orbitals, 2 runs (30 atoms, 12 k-points, spin-polarised, light settings): 8 to 23 s each on 16 vCPUs (Intel Xeon).", "r²SCAN+U relaxation, 3 runs (spin-polarised): from 43 s (30 atoms, 108 k-points, 7 steps) to 3.2 min (60 atoms, 81 k-points, 6 steps) on 16 vCPUs (AMD EPYC), summing to 5.2 min.", "r²SCAN+U single point, 75 runs (spin-polarised): from 8 s (30 atoms, 18 k-points, light settings) to 18 min (60 atoms, 96 k-points, light settings) on 16 vCPUs (Intel Xeon), summing to 3.2 h.", "r²SCAN+U relaxation, 6 runs (spin-polarised): from 97 s (30 atoms, 144 k-points, 5 steps) to 48 min (60 atoms, 75 k-points, 20 steps) on 16 vCPUs (Intel Xeon), summing to 75 min.", "r²SCAN+U single point with band energies, 2 runs (30 atoms, 300 k-points, spin-polarised): 49 s (bands at 25 k-points) and 2.0 min (bands at 220 k-points) on 16 vCPUs (Intel Xeon).", "Together these used 77 vCPU-hours."]}}